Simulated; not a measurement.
{"formula": "MgF2", "space_group": "P4_2/mnm", "property": "electronic permittivity and Born charges", "method": {"name": "HSE06 perturbation theory, with the ions held, on the structure from r²SCAN", "program": "dft", "known_error": "In our tests of HSE06 on 19 crystals without moments, the electronic permittivity was typically 2% from the measured one, and at worst 35% too low."}, "notes": ["The indices and the reflectance, at normal incidence, hold well below the gap and above the vibrations, and the polarisability is by Clausius and Mossotti's relation. A single permittivity is a mean over directions, and the single index and the reflectance follow from the mean electronic permittivity. The principal indices are listed lowest first, and the birefringence is their spread.", "Tensors have x along a and y in the plane of a and b, and a Born tensor is that of the atom at its site's listed position, with a row for each direction of the field.", "The structure's stability wasn't tested in HSE06.", "The remaining notes are on the crystal's structure and ground state.", "The gap of a halide in r²SCAN is typically 25 to 35% too narrow, by our tests."], "structure": {"cell": {"a": 4.622, "c": 3.046}, "sites": [["Mg", "2a", 0, 0, 0], ["F", "4f", 0.303, 0.303, 0]], "relaxed_in": "r²SCAN", "starting_structure": "a calculated one from the Materials Project"}, "values": {"electronic_permittivity": 1.92, "refractive_index": 1.38, "principal_refractive_indices": [1.381, 1.381, 1.393], "birefringence": 0.012, "reflectance_below_the_gap": 0.026, "electronic_polarisability_Å3_per_formula_unit": 1.82, "electronic_permittivity_tensor": [[1.91, 0, 0], [0, 1.91, 0], [0, 0, 1.94]], "born_charges_e": [{"site": "Mg", "mean": 2.02, "tensor": [[1.99, 0.04, 0], [0.04, 1.99, 0], [0, 0, 2.08]]}, {"site": "F", "mean": -1.01, "tensor": [[-1.0, -0.21, 0], [-0.21, -1.0, 0], [0, 0, -1.04]]}]}, "measured": ["The measured refractive index is 1.39, for visible light polarised along c (assessed by Fleischer et al., U.S. Geological Survey Bulletin 1627, 1984).", "The measured refractive index is 1.378, for visible light polarised in the basal plane (assessed by Fleischer et al., U.S. Geological Survey Bulletin 1627, 1984).", "An index that is measured with visible or near-infrared light lies above its long-wavelength limit, and the more so the nearer the light is to the gap.", "Measured: electronic permittivity 1.91 (rutile).", "Measured: electronic permittivity 1.9 (rutile).", "Measured: refractive index 1.38 (approximate).", "Measured: refractive index 1.39 (at 633 nm).", "Measured: refractive index 1.38 (tetragonal, anisotropic).", "Measured: size of the birefringence 0.012 (single crystal, green light, optically positive)."], "ground_state": {"method": "r²SCAN", "program": "dft", "energy_above_hull_meV_per_atom": 0, "magnetic_order": "none"}, "notes_on_the_results": {"notes": ["The remaining notes are on the crystal's structure and ground state.", "The crystal's relaxation began in space group Pnnm with 6 atoms in the primitive cell, and ended within 0.03 Å of the higher symmetry of space group P4_2/mnm."]}, "run_times": {"this_property": ["HSE06 single point (6 atoms, 48 k-points): 4 s on 16 vCPUs (AMD EPYC).", "HSE06 DFPT permittivity and Born charges with their ground state (6 atoms, 48 k-points): 26 s on 16 vCPUs (AMD EPYC).", "Together these used 8.0 vCPU-minutes."]}}